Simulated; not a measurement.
{"formula": "C11H11N3O", "space_group": "P-1", "property": "refractive index and optical absorption", "method": {"name": "r²SCAN+rVV10 by independent particles, moved to HSE06's gap, without excitons, local fields, phonons or spin–orbit coupling", "program": "dft", "known_error": "In our tests on three crystals of molecules or rare-gas atoms the refractive index was 6 to 9% too high, partly because their relaxed cells are denser than the measured ones."}, "notes": ["Local fields, which are strong in a molecule or a molecular ion, would lower the index most along its bonds, and can halve the birefringence, though they hardly changed a carbonate's.", "The onsets rest on HSE06's gap, which is too narrow in such crystals, and leave out excitons, which lower a real edge and so take back much of that error, or reverse it. In our two tests, that gap lay 0.3 and 0.4 eV above the measured edge of absorption.", "Coordinates of k are in the reciprocal axes of the conventional cell.", "The remaining notes are on the crystal's structure and ground state.", "In a crystal of molecules, the gap in r²SCAN+rVV10 was typically 35 to 45% narrower than by G₀W₀ in our tests."], "values": {"refractive_index_at_long_wavelengths": 1.76, "electronic_permittivity": 3.09, "refractive_index_at_589_nm": 1.8, "refractive_index_at_589_nm_by_polarisation": {"at 41° from c": 1.63, "at 49° from c": 1.83, "at 15° from a": 1.92}, "birefringence_at_long_wavelengths": 0.256, "birefringence_at_589_nm": 0.285, "abbe_number": 25, "onset_of_direct_absorption_at_1_per_μm_eV": 4.64, "onset_above_band_gap_eV": 0.08, "onset_of_direct_absorption_at_10_per_μm_eV": 4.92, "direct_absorption_at_589_nm_per_μm": 0, "efficiency_of_an_ideal_solar_cell_0.5_μm_thick_by_direct_absorption_percent": 0.0}, "structure": {"cell": {"a": 7.737, "b": 7.949, "c": 8.711, "alpha": 78.22, "beta": 74.02, "gamma": 68.42}, "sites": [["C", "2i", 0.0334, 0.25, 0.4222], ["C", "2i", 0.0481, 0.4106, 0.2984], ["C", "2i", 0.0851, 0.7097, 0.0761], ["C", "2i", 0.0903, 0.3189, 0.8722], ["C", "2i", 0.1083, 0.4677, 0.7597], ["C", "2i", 0.2239, 0.4384, 0.2425], ["C", "2i", 0.242, 0.5881, 0.1331], ["C", "2i", 0.2633, 0.1924, 0.9301], ["C", "2i", 0.2982, 0.7606, 0.4647], ["C", "2i", 0.3061, 0.8916, 0.6612], ["C", "2i", 0.4169, 0.8184, 0.5182], ["H", "2i", 0.0201, 0.2805, 0.5426], ["H", "2i", 0.1012, 0.8259, -0.0084], ["H", "2i", 0.1079, 0.0794, 0.1297], ["H", "2i", 0.1621, 0.1323, 0.3966], ["H", "2i", 0.2462, 0.4868, 0.7208], ["H", "2i", 0.3474, 0.3428, 0.2854], ["H", "2i", 0.3206, 0.6972, 0.3596], ["H", "2i", 0.3576, 0.9783, 0.094], ["H", "2i", 0.3445, 0.9524, 0.7414], ["H", "2i", 0.3782, 0.6111, 0.093], ["H", "2i", 0.439, 0.1896, 0.5412], ["O", "2i", 0.4238, 0.1984, 0.8566], ["N", "2i", 0.1295, 0.8012, 0.5719], ["N", "2i", 0.1312, 0.881, 0.6936], ["N", "2i", 0.2388, 0.0704, 0.0577]], "relaxed_in": "r²SCAN+rVV10", "starting_structure": "a measured one from the Crystallography Open Database"}, "ground_state": {"method": "r²SCAN+rVV10", "program": "dft", "energy_above_hull_meV_per_atom": 191, "magnetic_order": "none"}, "notes_on_the_results": {"notes": ["Every transition is moved up by 0.82 eV, which makes the least direct gap 4.64 eV, as in HSE06. The band gap in HSE06 is 4.56 eV, and without phonons nothing is absorbed between the two.", "The transition across r²SCAN+rVV10's least direct gap, at a point near k = (0.15, 0.26, −0.08), is weak: its Kane energy 2|p|²/m is 0.21 eV, as a mean over polarisations. The first transition at that point whose mean Kane energy is 1 eV or more lies 0.60 eV higher.", "Some polarisation reaches 1 per μm at 4.64 eV, and at 4.81 eV all of them do, a spread of 0.17 eV. The first polarisation lies at 39° from b and the last at 34° from c, 84° apart.", "Up to 12 eV, the mean ε₂, smoothed by 0.1 eV, has peaks of 4.1 at 6.0 eV, 4.0 at 6.4 eV and 2.2 at 7.8 eV."]}, "run_times": {"this_property": ["HSE06 single point with band energies (52 atoms, 12 k-points, bands at 9 k-points): 28 s on 16 vCPUs (Intel Xeon).", "r²SCAN+rVV10 single point with independent-particle optics (52 atoms, 48 k-points, 196 bands, k·p interpolation between the k-points): 71 s on 16 vCPUs (Intel Xeon).", "r²SCAN+rVV10 single point with independent-particle optics (52 atoms, 48 k-points, 1 k-point for the optics, 77 empty bands): 31 s on 16 vCPUs (Intel Xeon).", "Together these used 35 vCPU-minutes."]}}